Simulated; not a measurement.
{"formula": "SrMg22Zn6", "space_group": "Fm-3m", "property": "electric field gradients and quadrupole couplings", "method": {"name": "r²SCAN", "program": "dft", "known_error": "In our tests on 74 crystals, 83 quadrupole couplings of various elements lay typically 10% from the measured ones, and within 25% four times in five, though small ones can be far off."}, "notes": ["The gradients are for atoms at rest. Vzz is the tensor's principal value of largest size. A coupling is the size of eQVzz/h, for the isotope's tabulated quadrupole moment Q (Stone, IAEA, INDC(NDS)-0833, 2021). A site's number counts its element's sites in the structure's order."], "caution": "Some of these results are doubtful; see the notes after them.", "values": {"sites": {"Sr": {"Vzz_1e21_V_per_m2": 0.0}, "Mg1": {"Vzz_1e21_V_per_m2": 0.0}, "Mg2": {"Vzz_1e21_V_per_m2": 0.9, "asymmetry": 0.0, "isotope": "25Mg", "quadrupole_coupling_size_MHz": 4.33, "highest_NQR_line_MHz": 1.3}, "Mg3": {"Vzz_1e21_V_per_m2": -1.32, "asymmetry": 0.69, "isotope": "25Mg", "quadrupole_coupling_size_MHz": 6.35, "highest_NQR_line_MHz": 1.77}, "Zn": {"Vzz_1e21_V_per_m2": -2.33, "asymmetry": 0.0, "Vzz_axis": "along ⟨100⟩", "isotope": "67Zn", "quadrupole_coupling_size_MHz": 6.88, "highest_NQR_line_MHz": 2.06}}}, "structure": {"cell": {"a": 13.715}, "sites": [["Sr", "4a", 0, 0, 0], ["Mg", "8c", 0.25, 0.25, 0.25], ["Mg", "32f", 0.3838, 0.3838, 0.3838], ["Mg", "48h", 0, 0.1745, 0.1745], ["Zn", "24e", 0.2618, 0, 0]], "relaxed_in": "r²SCAN", "starting_structure": "a calculated one from the Alexandria database"}, "ground_state": {"method": "r²SCAN", "program": "dft", "energy_above_hull_meV_per_atom": 61, "magnetic_order": "none"}, "notes_on_the_results": {"notes": ["Among the atoms of Zn, Vzz lies along 3 different directions.", "At Mg2 and Mg3, a coarser mesh of k-points may change the gradient by up to a quarter, or by 0.04 × 10²¹ V/m² where it is small."]}, "run_times": {"this_property": ["r²SCAN single point with electric field gradients, 2 runs (29 atoms): 9 s (5×5×5 k-mesh) and 13 s (6×6×6 k-mesh) on 16 vCPUs (Intel Xeon)."]}}